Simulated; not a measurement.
{"property": "adsorption energy", "adsorbate": "N2", "adsorbate_name": "nitrogen", "adsorbate_formula": "N2", "surface": "bare Mo(110)", "series": ["Adsorption of light diatomic gases on bare Mo(110), changing the molecule", "Adsorption of N2 on the close-packed faces of bare metals, changing the metal", "Adsorption of N2 on the metals, nitrides and oxides that meet in selective deposition, changing the surface"], "definition": "The energy of the slab with one adsorbate, less those of the relaxed clean slab and the free adsorbate, so that a negative one means binding. It has no zero-point, thermal or spin–orbit term.", "method": "Plane-wave PAW DFT, with a dipole correction and Gaussian smearing of 0.2 eV, extrapolated to none. r²SCAN+rVV10 relaxed the slabs at a cutoff of 570 eV with a Γ-centred 3×3 mesh. rev-vdW-DF2, vdW-DF2 and RPBE each relaxed the lowest structure and its references again, with no search of its own (so a looser form may be lower in it) and with the slab scaled to its own lattice, at 510 eV (570 for vdW-DF2). The free adsorbate is in a box, at Γ with 0.01 eV of smearing. The DFT code's cutoffs are the middle of a smooth edge, and its single points have its search for lower electronic states. The slab's runs have no spin.", "slab": "The slab was cut from the bulk crystal, with 4 atomic layers. The lowest 2 are held at the bulk's places. Its cell has 64 Mo, and one adsorbate on one side, which is 0.89 per nm².", "search": "The learned potential PET-MAD with D3 and another learned potential proposed poses from 208 starts and 24 further moves. DFT took a few steps in 5 trials, and went on to relax 2. The search was for the whole molecule, and didn't look for its reactions, whose products may lie much lower. Starts were put in contact, so a barrier may lie between the gas and a structure here.", "known_errors": "Against 16 measured energies of NH₃ and small organic molecules on Cu, Ag, Au and Pt, r²SCAN+rVV10 failed our check. It missed them by 0.22 eV on average (31% of their mean), always binding too strongly, and changes between like cases by 0.22 eV (42%). The other methods' errors in the energies were 11% in rev-vdW-DF2, 34% in vdW-DF2 and 55% in RPBE (4 cases). Against the RPA on its own structures, on Cu, Ru, Mo and TiN, r²SCAN+rVV10 bound molecules more strongly by 0.42 eV on average (44%, in 38 cases), and atoms and radicals by 0.45 eV (12%, in 17). rev-vdW-DF2 did so by 21% and 13%. In 70 random cases, two searches that were at least as thorough as this one differed by over 0.05 eV in five (by up to 1.2 eV, or about 50%), and in a sixth only one of them found a minimum with the molecule whole. So a lower structure is missed in a few per cent or more. In 25 cases, 1.3 to 2 times the area moved the energy by 0.02 eV on average (1%), and 0.19 at most. On ten metallic faces two more held layers moved CO's and O's energies by 0.06 eV on average (2%), and by 0.13 at most.", "adsorption_energy_eV": {"r²SCAN+rVV10": -1.8, "rev-vdW-DF2": -1.62, "vdW-DF2": -0.7, "RPBE": -0.85}, "agreement": "The 4 functionals agree on the sign. They span 1.10 eV, or 61% of r²SCAN+rVV10's value.", "log10_of_the_desorption_rate_per_s": {"about": "Only an estimate, which takes the binding energy for the barrier. Its prefactor of 1e15 per second is assumed, and could be off by two or three powers of ten. Each 0.1 eV of error in the energy is about another, and r²SCAN+rVV10 mostly binds too strongly, so the true rate is probably higher, and may lie outside the range. A reaction may come first.", "150 °C": {"r²SCAN+rVV10": -6, "range_over_the_functionals": [-6, 7]}, "300 °C": {"r²SCAN+rVV10": -1, "range_over_the_functionals": [-1, 9]}}, "in_r²SCAN+rVV10": {"geometry": {"about": "A bond here is a distance within 0.4 Å of the sum of two covalent radii, or 0.3 Å with H.", "binding": "2 of its N are each bonded to 3 Mo of the surface.", "bonds_to_the_surface": {"adsorbate N to surface Mo": {"ang": [2.06, 2.07, 2.19, 2.19, 2.19, 2.19], "bond_index_ICOBI": [0.56, 0.56, 0.36, 0.36, 0.36, 0.36]}}, "height_of_its_lowest_N_over_the_outermost_Mo_ang": 1.32, "its_most_changed_bonds_free_and_adsorbed_ang": {"N–N": [[1.092, 1.312]]}, "largest_move_in_the_slab_but_for_H_ang": {"Mo": 0.11}, "shortest_distance_to_its_periodic_images_ang": 9.85}, "parts_of_the_energy_eV": {"straining_the_slab": 0.2, "straining_the_adsorbate": 2.24, "joining_the_two_in_those_shapes": -4.24}, "rVV10's_term_within_the_whole_eV": -0.22, "bader_charges_e": {"net_on_the_adsorbate's_atoms": -1.5, "at_its_closest_bonds_before_and_after": {"adsorbate N": [0.0, -0.75], "surface Mo": [-0.07, 0.3]}}, "dipole_of_the_free_adsorbate_debye": 0.0, "work_function_clean_and_covered_eV": [4.74, 4.77], "d_band_centre_of_the_clean_site_from_the_fermi_level_eV": {"Mo": -0.22}, "vibrations": {"about": "Harmonic and unscaled. The slab is fixed. Modes against the surface are rough, and those under 100 cm⁻¹ aren't listed.", "free_per_cm": [2430], "adsorbed_per_cm": [1125, 395, 362, 323, 311, 257], "change_of_zero_point_energy_on_adsorption_eV": 0.02}, "other_relaxed_structures": [{"binding": "1 of its N is bonded to 3 Mo of the surface; 1 of its N is bonded to 2 Mo of the surface.", "closest_bonds": ["adsorbate N to surface Mo, 2.00 Å", "adsorbate N to surface Mo, 2.17 Å"], "energy_from_the_same_zero_eV": -1.34}], "structure": {"about": "In Å, from the slab's nearest atom, with z along the outward normal.", "cell_ang": [[10.891, 0.0, 0.0], [-3.63, 10.268, 0.0], [0.0, 0.0, 24.0]], "adsorbate": ["N -2.41 1.71 1.25", "N -1.34 0.95 1.25"], "nearest_atoms_of_the_slab": ["Mo 0.00 0.00 0.00", "Mo -3.76 2.66 0.00", "Mo -0.93 2.66 -0.05", "Mo -2.82 -0.01 -0.05", "Mo -1.88 1.33 -2.21", "Mo -1.88 -2.56 -0.08", "Mo 1.79 2.62 -0.08", "Mo -1.88 5.21 -0.08", "Mo -5.54 0.03 -0.08", "Mo 0.84 1.33 -2.19"]}}, "as_the_other_functionals_relaxed_it": {"rev-vdW-DF2": {"lattice_longer_by_percent": 0.1, "bond_from_its_N_to_Mo_ang": 2.07}, "vdW-DF2": {"lattice_longer_by_percent": 2.7, "bond_from_its_N_to_Mo_ang": 2.12}, "RPBE": {"lattice_longer_by_percent": 1.0, "bond_from_its_N_to_Mo_ang": 2.09}}, "orbital_levels_from_the_vacuum_eV": {"about": "An empty level within 1.2 eV of the vacuum is left out.", "r²SCAN+rVV10": {"free_adsorbate": {"highest_filled": -10.7, "lowest_empty": -1.54}}}, "runs_below": "They are those on the slab with its adsorbate, and any that ran out of memory. The references' had like inputs, and are left out with their warnings. The first steps were stopped after six on purpose, which the DFT code can call a failure.", "run_times": ["relaxations with a learned potential, and not DFT (66 atoms): 11 s on one shared H100.", "search for poses with the learned potential PET-MAD-S 1.6.0 and D3 (66 atoms): 460 s on 16 vCPUs (AMD EPYC).", "r²SCAN+rVV10 first steps from several poses in the DFT code, 2 runs (66 atoms): 487 to 1,652 s each on 8 vCPUs (AMD EPYC).", "r²SCAN+rVV10 forces at displaced structures, for vibrations, in the DFT code (66 atoms): 1,539 s on 8 vCPUs (AMD EPYC).", "r²SCAN+rVV10 single point, 2 runs (66 atoms): 339 to 954 s each on 8 vCPUs (AMD EPYC).", "rev-vdW-DF2 relaxation (66 atoms): 179 s on 8 vCPUs (AMD EPYC).", "rev-vdW-DF2 single point (66 atoms): 98 s on 8 vCPUs (AMD EPYC).", "vdW-DF2 relaxation (66 atoms): 193 s on 8 vCPUs (AMD EPYC).", "vdW-DF2 single point (66 atoms): 266 s on 8 vCPUs (Intel Xeon).", "RPBE relaxation (66 atoms): 177 s on 8 vCPUs (AMD EPYC).", "RPBE single point (66 atoms): 82 s on 8 vCPUs (Intel Xeon)."]}